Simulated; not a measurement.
{"formula": "Y2IrPtSi4", "space_group": "Amm2", "property": "Bader charges", "method": {"name": "r²SCAN, with Bader's analysis of the density", "program": "our DFT code", "known_error": "In our tests on over 100 crystals, our DFT code's and VASP's mean charges of an element differed by 0.01 e in the median, and by about 0.3 e at most, in perchlorates, where our DFT code's match a calculation with all the electrons."}, "notes": ["Sites are numbered by element in the order of the structure's list, and are given only where an element's atoms differ by 0.05 e or more.", "A Bader charge is not an oxidation state: in a salt it's usually smaller, and in an alloy it also counts how the atoms share the space.", "Our own script averages the atoms' charges, and gives any maximum of the density on a bond between two like atoms of a non-metal or metalloid to those atoms.", "Electrons between the atoms, as in an electride, count as an atom's unless the density has a maximum there.", "The values leave out spin–orbit coupling."], "structure": {"cell": {"a": 4.166, "b": 4.131, "c": 16.723}, "sites": [["Y", "2a", 0, 0, 0], ["Y", "2b", 0.5, 0, 0.2094], ["Ir", "2a", 0, 0, 0.7833], ["Pt", "2b", 0.5, 0, 0.4311], ["Si", "2a", 0, 0, 0.355], ["Si", "2a", 0, 0, 0.6435], ["Si", "2b", 0.5, 0, 0.5719], ["Si", "2b", 0.5, 0, 0.8534]], "relaxed_in": "r²SCAN", "starting_structure": "a calculated one from the Open Quantum Materials Database"}, "values": {"mean_charges_e": {"Y": 1.76, "Ir": -2.62, "Pt": -2.36, "Si": 0.37}, "charges_of_unlike_sites_e": {"Si1": 1.16, "Si2": -0.38, "Si3": -0.46, "Si4": 1.15}, "mean_basin_volumes_Å3": {"Y": 15.2, "Ir": 26.0, "Pt": 25.6, "Si": 15.5}}, "ground_state": {"method": "r²SCAN", "program": "our DFT code", "energy_above_hull_meV_per_atom": 22, "magnetic_order": "none"}, "run_times": {"this_property": ["Our DFT code, r²SCAN single point with Bader charges (8 atoms, 576 k-points): 26 s on 4 vCPUs (AMD EPYC)."]}}